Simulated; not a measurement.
{"formula": "Mg3MnCo2", "space_group": "Fd-3m", "property": "orbital make-up of the electronic states", "method": {"name": "r²SCAN, with Löwdin's projections of the states", "program": "our DFT code", "known_error": "In our tests on 61 crystals, our DFT code and VASP agreed within 0.05 eV on a centre and 1 point on a share nine times in ten, but another choice of orbitals often changes a share by 10 to 60% of itself, and typically moves a centre by 0.1 eV, or by 0.3 for an early metal's d and 0.7 for a metal's p."}, "notes": ["Our DFT code projects the states on free atoms' orbitals, made orthogonal by Löwdin's method, and our own script averages over energy, so counts and shares are approximate.", "A shell's centre is the mean energy of the middle 80% of its filled states, over all its element's atoms, and its marks are the means around their 10% and 90% points. Its count includes its share of the bonds, so a formally empty shell has one too.", "Energies are from the Fermi level, and states are counted down to −12 eV. A shell may have gaps between its marks, so its centre is a mean and needn't be a level. Weight in a distant band can pull a mark far out, and the centre too.", "Densities of states are of both spins, and are converged to about 5%, except beside narrow peaks and in dips. Those at the Fermi level are averaged over about 0.1 eV, so beside a steep edge they take in its tail.", "The rest of the states lies in shells that aren't named, such as most elements' outer s, or in no orbital, as between the atoms. Most metals' empty p shells aren't projected on, so their neighbours' counts and shares take in part of that weight.", "The remaining notes are on the crystal's structure and ground state.", "r²SCAN puts the magnetic metals Cr, Fe and Co too low in energy beside many of their compounds, so one that has been made can seem unstable, most of all where that element is among its competing phases.", "A non-collinear magnetic order, of which none was calculated, may be lower.", "r²SCAN can give a metal moments that are too large, or that the real one lacks, and can choose the wrong order."], "caution": "The crystal's structure or ground state is in some doubt; see the notes after the results.", "values": {"filled_shells": {"Mn 3d": {"electrons_per_atom": 5.8, "centre_eV": -2.62, "lower_mark_eV": -4.2, "upper_mark_eV": -0.9}, "Co 3d": {"electrons_per_atom": 8.0, "centre_eV": -2.12, "lower_mark_eV": -3.9, "upper_mark_eV": -0.6}}, "states_at_the_fermi_level_per_eV_per_atom": 0.64, "mean_states_per_eV_per_atom_in_ranges_from_the_fermi_level": {"−1.5 to 0 eV": 0.97, "−0.3 to 0 eV": 0.6, "0 to 0.3 eV": 0.58, "0 to 1.5 eV": 0.57}, "shares_at_the_fermi_level_percent": {"Co 3d": 53, "Mn 3d": 13, "the rest": 35}, "states_at_the_fermi_level_per_eV_per_atom_of_its_element": {"Mn 3d": 0.48, "Co 3d": 1.01}}, "structure": {"origin_choice": 2, "cell": {"a": 11.522}, "sites": [["Mg", "48f", 0.4266, 0.125, 0.125], ["Mn", "16c", 0, 0, 0], ["Co", "32e", 0.2016, 0.2016, 0.2016]], "relaxed_in": "r²SCAN", "starting_structure": "a guess, made by putting other elements into another crystal's structure, and relaxing or resizing it with learned potentials"}, "ground_state": {"method": "r²SCAN", "program": "our DFT code", "energy_above_hull_meV_per_atom": 102, "magnetic_order": "antiferromagnetic", "kind_of_order_is_decided_in_this_method": false}, "notes_on_the_results": {"notes": ["Within 1.5 eV of the Fermi level the density of states, per eV and atom and averaged over about 0.1 eV, is highest (1.40) at −1.30 eV. Within 1.5 eV of the Fermi level it is lowest (0.52) at the upper end of that range.", "The remaining notes are on the crystal's structure and ground state.", "The magnetic order is undecided, since the lowest states are too close to rank with confidence.", "In its magnetic order, a distortion shifts atoms by up to 0.09 Å, which is averaged out in the structure that is given."]}, "run_times": {"this_property": ["Our DFT code, r²SCAN single point with density of states (24 atoms, 6×6×6 k-mesh, 12×12×12 k-mesh for the density of states, spin-polarised): 20 min on 16 vCPUs (Intel Xeon)."]}}